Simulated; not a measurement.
{"material": "amorphous Si₇₁B₁₃Al₈Sr₈ oxynitride with 62% N", "family": "silicate glasses and oxynitrides", "design": {"base": "Si", "second": "Al", "second_percent": 8, "third": "B", "third_percent": 13, "fourth": "Sr", "fourth_percent": 8, "nitrogen": 62}, "nominal_atomic_percent": {"Al": 3.35, "B": 5.45, "N": 36.01, "O": 22.07, "Si": 29.76, "Sr": 3.35}, "method": "The learned potential PET-MAD-S 1.6 cooled 6 melts of about 100 atoms (starting temperature 4100 to 4300 K) at 110 to 120 K/ps, with its pressure corrected to DFT's, to 45% of their starting temperature, and then to 300 K in a few ps. r²SCAN+rVV10 then relaxed each glass's atoms and volume at 0 K. Springs kept the hot anions from pairing. So fast a quench leaves more disorder than a real glass has, and the composition may really crystallise or unmix. VASP then calculated the cells in r²SCAN+rVV10 at one k-point, without spin. A cell counts as relaxed if no force is over 0.15 eV/Å. A learned potential proposes how the ions follow a strain or a field, and directions in which it slides are pinned. That can leave one cell's modulus a fifth too high. The moduli are Voigt's averages, an upper bound. Neighbours are counted within 1.32 times the cation's usual distance to its three nearest anions, and their means are over the cations. The mean bond length averages each kind of bond's median. The formation energy is from the elements' crystals and molecules, whose runs had their own cutoff and k-meshes, with no correction. The electrons' responses are plain r²SCAN's. The spectrum is of independent electrons on a finer mesh, with the empty bands raised by HSE06's shift. Tauc's line is fitted where α is 30,000 to 200,000 per cm, and no gap is given where it ends well below the cells' lowest transitions. The index is at 633 nm, from ε∞ in a finite field, with that spectrum's dispersion.", "check_against_measurements": {"summary": "Against measurements on dense films and bulk glasses of oxides and oxynitrides, this method's mean error, and its root-mean-square error in a change, were: density 1% low and 5% (45 cases); Young's modulus 18% low and 21% (29 cases); index 1% high and 3% (34 cases); dielectric constant κ 3% low and 37% (76 cases); Tauc gap 13% low and 23% (31 cases, and 1 with no value). Over amorphous materials of all sorts, they were 1% high and 2% for 50 bond lengths, and 1% high and 13% for 53 coordination numbers. No formation energy or thermal conductivity was compared.", "properties": {"density": {"bar": "met", "least_change_taken_as_resolved": "12%"}, "Young's modulus": {"bar": "missed, with an error in a change of 21% (23% among films), against a bar of 11% and 64% for predicting no change", "least_change_taken_as_resolved": "26%"}, "refractive index": {"bar": "missed, with an error in a change of 4.1% among films, against a bar of 3.5% and 19% for predicting no change", "least_change_taken_as_resolved": "7%"}, "dielectric constant κ": {"bar": "missed, with an error in a change of 37% (45% among films), against a bar of 15% and 90% for predicting no change", "least_change_taken_as_resolved": "45%"}, "Tauc gap": {"bar": "missed, with an error in a change of 23%, against a bar of 9% and 39% for predicting no change", "least_change_taken_as_resolved": "26%"}, "mean bond length": {"bar": "missed, with an error in a change of 2.7% among films, against a bar of 2% and 22% for predicting no change", "least_change_taken_as_resolved": "4%"}, "mean coordination number": {"bar": "missed, with an error in a change of 13% (15% among films), against a bar of 10% and 69% for predicting no change", "least_change_taken_as_resolved": "17%"}}}, "caution": "Some of these results are doubtful; see the notes after them.", "density_g_per_cm3": {"mean": 2.897, "standard_error": 0.046, "cells": 6}, "youngs_modulus_gpa": {"mean": 138.65, "standard_error": 10.034, "cells": 6}, "refractive_index": {"mean": 1.836, "standard_error": 0.014, "cells": 4}, "static_dielectric_constant": {"mean": 8.259, "standard_error": 0.211, "cells": 4}, "tauc_gap_ev": {"mean": 4.67, "standard_error": 0.08, "cells": 4}, "mean_coordination": {"mean": 4.111, "standard_error": 0.043, "cells": 6}, "mean_bond_length_angstrom": {"mean": 1.837, "standard_error": 0.008, "cells": 6}, "formation_energy_ev_per_atom": {"mean": -1.744, "standard_error": 0.01, "cells": 6}, "reuss_lower_bound_on_youngs_modulus_gpa": 122.981, "neighbours": {"Al": {"N": {"number": 2.75, "median_distance_angstrom": 1.887}, "O": {"number": 1.35, "median_distance_angstrom": 1.787}}, "B": {"N": {"number": 2.364, "median_distance_angstrom": 1.447}, "O": {"number": 0.576, "median_distance_angstrom": 1.422}}, "N": {"Al": {"number": 0.253, "median_distance_angstrom": 1.887}, "B": {"number": 0.359, "median_distance_angstrom": 1.447}, "Si": {"number": 2.235, "median_distance_angstrom": 1.728}, "Sr": {"number": 0.373, "median_distance_angstrom": 2.799}}, "O": {"Al": {"number": 0.203, "median_distance_angstrom": 1.787}, "B": {"number": 0.143, "median_distance_angstrom": 1.422}, "Si": {"number": 1.699, "median_distance_angstrom": 1.65}, "Sr": {"number": 0.519, "median_distance_angstrom": 2.62}}, "Si": {"N": {"number": 2.709, "median_distance_angstrom": 1.728}, "O": {"number": 1.263, "median_distance_angstrom": 1.65}}, "Sr": {"N": {"number": 3.857, "median_distance_angstrom": 2.799}, "O": {"number": 3.286, "median_distance_angstrom": 2.62}}}, "spectrum": {"note": "Near and below the gap it includes the defect states that so fast a quench leaves.", "photon_energy_ev": [3.7, 4.2, 4.7, 5.2, 5.7, 6.2, 6.7, 7.2, 7.7], "epsilon_2": [0.0, 0.013, 0.063, 0.125, 0.411, 0.661, 1.155, 1.581, 2.09]}, "notes_on_the_results": {"known_limit": "Over the 6 cells of amorphous Si₇₁B₁₃Al₈Sr₈ oxynitride with 62% N, 3 of the 33 B atoms have only two neighbours. The learned potential's fast quench often leaves such atoms, so boron's coordination here, and the properties that depend on it, needn't be a real glass's.", "remarks": ["HSE06's highest filled and lowest empty levels at Γ, which may be a defect's, lie 3.61, 4.55, 4.08, 4.53 eV apart in the cells. It puts the six levels on each side of the gap 0.93 eV further apart, on average, than r²SCAN does.", "Tauc's line is fitted to the cells' mean r²SCAN spectrum of independent electrons, raised by that much, where α is 30,000 to 200,000 cm⁻¹. α first reaches 10,000 cm⁻¹ at 4.95 eV and 100,000 cm⁻¹ at 6.25 eV.", "The cells' own indices are 1.793, 1.858, 1.845, 1.848, and those cells' mean density is 2.929 g/cm³."]}, "run_times": ["melt and quench on the learned potential PET-MAD-S 1.6 (with VASP's single points, to correct its pressure), 6 runs (98 to 103 atoms): 6,664 to 6,924 s each on 4 vCPUs (AMD EPYC).", "r²SCAN+rVV10 relaxation in VASP, 6 runs (98 to 103 atoms): 369 to 1,473 s each on 16 vCPUs (AMD EPYC).", "r²SCAN response to a field in VASP, 4 runs (100 to 103 atoms): 709 to 1,687 s each on 16 vCPUs (AMD EPYC).", "r²SCAN+rVV10 force constants in VASP, 4 runs (100 to 103 atoms): 497 to 625 s each on 16 vCPUs (AMD EPYC).", "r²SCAN+rVV10 elastic constants in VASP, 6 runs (98 to 103 atoms): 893 to 1,171 s each on 16 vCPUs (AMD EPYC).", "HSE06 levels in VASP, 4 runs (100 to 103 atoms): 98 to 254 s each on 16 vCPUs (AMD EPYC).", "r²SCAN optical spectrum in VASP, 4 runs (100 to 103 atoms): 520 to 845 s each on 16 vCPUs (AMD EPYC)."]}